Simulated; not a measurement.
{"subject": "A step of wet etching: the Si–O bond of Si(OSiH₃)₃–OSiH₃, attacked in water by H₃PO₄ with H₃O⁺, with 3 further water molecules", "context": "The cluster is a free molecule that stands for one site of SiO₂, with no lattice to hold it. The etchant is met in hot phosphoric acid. Clusters and etchants are crossed systematically, so this needn't be a workable etch, and one step's rate isn't a film's etch rate.", "cluster_smiles": "[SiH3]O[Si:1](O[SiH3])(O[SiH3])[O:2][SiH3]", "etchant_smiles": "[OH:3]P(O)(O)=O.[OH3+]", "numbered_atoms": "1 is the centre, 2 leaves it, and 3 or an atom like it attacks. Protons on N, O, S and halogens are free to move, so the names are of the starting forms.", "total_charge": 1, "method": {"search": "A learned potential (OrbMol-v2), with a correction for the solvent that we fitted to DFT, searched at random for the complexes, intermediates and saddles, with protons passing directly or by way of the other molecules. It kept only paths on which the named etchant breaks the named bond, though a water may bind the centre too, and which leave the cluster's other bonds whole. So an attack by another of the molecules, on another bond or on a capping group may be faster. Most of that search ran on a quicker network that we taught to copy the potential, which then refined the lowest. All structures are closed shells, so no path by way of radicals, or of the solid's own electrons and holes, was searched.", "structures_and_vibrations": "B3LYP-D4 in PySCF, in a C-PCM continuum of water with SMD's radii (but at least 2 Å for metals), then converged the lowest candidates, followed each saddle downhill to both its ends by relaxations in short steps, and gave the vibrations, by differences of its forces. Its basis is def2-SVP on H to F, and def2-TZVP on heavier atoms without the main groups' f functions, with diffuse functions on N, chalcogens and halogens. Every structure, vibration and energy here is from DFT or beyond. ", "energies": "Final energies are single points by PySCF, in the def2-TZVPD basis with density fitting, in SMD's continuum of water at 25 °C, with SMD18's radii for Br and I and at least 2 Å for each metal. Elements past Kr have def2's scalar-relativistic core potentials, and there is no other relativity, no spin–orbit coupling and no counterpoise correction. The second continuum is C-PCM, with 1.2 times the van der Waals radii (1.32 Å for H, and at least 2.4 Å for metals) and no surface tensions. The values in a vacuum are on the same structures. There most ions with two or more negative charges don't bind their last electrons, which only the basis holds in. CCSD(T) is a composite estimate of its basis limit in a vacuum, with ωB97M-V's solvation energy added: Hartree–Fock in quadruple zeta, MP2's correlation extrapolated from triple and quadruple zeta (both by PySCF), and Psi4's DLPNO-CCSD(T) less its local MP2 in triple zeta, with its normal cut-offs, but for a tight one on pairs and looser ones on triples. The bases are jun-cc-pV(n+d)Z for H, B to F and Al to Cl, cc-pwCVnZ for the d block, and aug-cc-pwCVnZ less its highest diffuse shell for the heavier p block, with core potentials from Cu on. The d block's outer cores and the heavier p block's d shells are correlated, and other cores are frozen. On 14 small reactions of ours, the local approximation was 0.014 eV (0.6% of their mean size) from canonical CCSD(T) on average, and at most 0.04 eV (3%), and bound every complex a little too weakly.", "charges_and_bond_orders": "Charges, Wiberg's bond orders (both in intrinsic atomic orbitals) and frontier levels are ωB97M-V's in SMD. Atoms are numbered by their lines in that point's own structure, and angles are in degrees.", "free_energies": "A free energy adds to each method's energy the zero-point and thermal terms of a rigid rotor and harmonic oscillator, with Grimme's free-rotor entropy for soft modes, at 1 mol/L. Each state is the lowest arrangement that was found for it, with no symmetry number or entropy of conformers, so values are for one bond. Changes of conformer and of hydrogen bonds, the moves of protons away from an intermediate's centre or within the reactants' and products' complexes, and a metal's uptake of water are all taken to be fast.", "barriers_and_rates": "The barrier is the largest rise in free energy along the path, from the separate reactants, their complex, or any intermediate that is reached before that rise's top. B3LYP-D4, with estimated thermal terms, judges which minima off the path are so reached. But where such a minimum seemed deep enough to raise the barrier, and its way in lay within about 30 kJ/mol of that top, ωB97M-V at 25 °C settles it for all methods. Every method's barrier is along the path that is lowest by ωB97M-V, which needn't be its own lowest. Rates are Eyring's, with no tunnelling or recrossing. The continuum is that of pure water at 25 °C at every temperature, which is a rough stand-in for a hot or concentrated bath, and its own entropy is counted in the energy. Bringing molecules together costs a gas's entropy here, so a barrier from the separate reactants probably grows too fast with temperature, by roughly 15 kJ/mol in 100 K, and these rates give no reliable activation energy."}, "known_errors": "These calculations missed their check against measurements, in every method. On 31 measured rates of molecules in water, ωB97M-V's barriers are 13 kJ/mol (17%) off on average, which is over a hundredfold in rate. It orders 49 of 53 clearly different pairs of molecules' rates rightly, but its differences are about as far off as the measured ones are large. Against 19 etch rates of Si, Ge and their compounds, each taken as one site's barrier, it's 27 kJ/mol (30%) off, and orders only 16 of 21 clear pairs rightly, so it doesn't predict selectivities. Its 22 activation energies are 30 kJ/mol (51%) too low on average. No molecule tested an oxidation, fluoride's attack on Si, or any bond of Si or Ge but Si–O, and nothing tested HfO₂, ZrO₂, a low-k film or any III–V compound but AlN. For Si–O bonds, ωB97M-V's barriers are 13 kJ/mol (19%) too high on average for four methylsiloxanes with H₃O⁺ and OH⁻, but 30 (30%) too low against six etch rates of silica. In our own tests, three new searches in place of the one, with an earlier and less thorough way of following them up, moved 102 barriers by 4 kJ/mol (6%) on average, 13 of them by over 10, and by at most 26. Converging and vibrating the structures again in a triple-zeta basis on every atom moved 21 smaller cases' barriers by 1.2 kJ/mol (1.4%) on average, and by at most 4. The forces leave out the grid's response. Adding it, on a finer grid, moved 34 structures' free energies by 0.3 kJ/mol on average (0.4% of a typical barrier), and by at most 3.", "separate_reactants": {"about": "The zero of every level is the cluster alone at 1 mol/L, and the etchant together with its waters at 1 mol/L, each in the continuum. That leaves out the coming together of H₃PO₄ and H₃O⁺ from a dilute bath, whose free energy is +10 kJ/mol by ωB97M-V at 1 mol/L, from three waters round each. The etchant's waters are arranged as in a further search, for forms with fewer hydrogen bonds, whose softer vibrations lower the free energy. ", "cluster": {"centre": "Si3", "centre's_charge": 1.95, "centre's_neighbours": [{"atoms": "Si3–O8", "group": "O(Si), which leaves", "length_ang": 1.62, "bond_order": 0.73, "charge": -1.02, "hydrogen_bonds_accepted": 0}, {"atoms": "Si3–O2", "group": "O(Si)", "length_ang": 1.618, "bond_order": 0.73, "charge": -1.01, "hydrogen_bonds_accepted": 0, "angle_from_the_leaving_atom": 110}, {"atoms": "Si3–O4", "group": "O(Si)", "length_ang": 1.62, "bond_order": 0.73, "charge": -1.02, "hydrogen_bonds_accepted": 0, "angle_from_the_leaving_atom": 110}, {"atoms": "Si3–O6", "group": "O(Si)", "length_ang": 1.615, "bond_order": 0.74, "charge": -1.01, "hydrogen_bonds_accepted": 0, "angle_from_the_leaving_atom": 110}], "highest_filled_eV": -11.039, "lowest_empty_eV": 0.713, "imaginary_modes_counted_as_real_per_cm": ["9i"]}, "etchant_with_its_waters": {"molecules": "H₄PO₄⁺ + 4 H₂O", "highest_filled_eV": -12.009, "imaginary_modes_counted_as_real_per_cm": ["22i"]}}, "mechanism": "associative: the centre takes a new group, and the bond breaks afterwards", "lowest_path_found": [{"point": "the reactants' complex", "molecules": "Si₅H₁₂O₄ + H₃PO₄ + H₃O⁺ + 3 H₂O", "free_energy_at_25_C_kJ_per_mol": {"ωB97M-V": 47.7, "PBE0-D3(BJ)": 38.8, "r²SCAN-D4": 43.2, "LC-ωPBE-D3(BJ)": 44.6, "ωB97M-V in C-PCM": 60.4}, "energy_without_thermal_terms_by_ωB97M-V_kJ_per_mol": -49.0, "centre": "Si3", "centre's_charge": 1.93, "centre's_neighbours": [{"atoms": "Si3–O8", "group": "O(Si), which leaves", "length_ang": 1.634, "bond_order": 0.71, "charge": -0.99, "hydrogen_bonds_accepted": 1}, {"atoms": "Si3–O2", "group": "O(Si)", "length_ang": 1.607, "bond_order": 0.76, "charge": -1.0, "hydrogen_bonds_accepted": 0, "angle_from_the_leaving_atom": 109}, {"atoms": "Si3–O4", "group": "O(Si)", "length_ang": 1.62, "bond_order": 0.74, "charge": -1.0, "hydrogen_bonds_accepted": 1, "angle_from_the_leaving_atom": 107}, {"atoms": "Si3–O6", "group": "O(Si)", "length_ang": 1.629, "bond_order": 0.72, "charge": -1.0, "hydrogen_bonds_accepted": 1, "angle_from_the_leaving_atom": 109}]}, {"point": "saddle 1", "what": "Between the two ends of its descents, Si3–O14 forms, H34 moves from O16 to O15 and H35 moves from O15 to O8.", "unstable_mode_per_cm": "461i", "that_mode_mostly_changes": ["O15–H35", "O8–H35"], "free_energy_at_25_C_kJ_per_mol": {"ωB97M-V": 80.9, "PBE0-D3(BJ)": 78.8, "r²SCAN-D4": 80.0, "LC-ωPBE-D3(BJ)": 75.1, "ωB97M-V in C-PCM": 94.6}, "energy_without_thermal_terms_by_ωB97M-V_kJ_per_mol": -15.9, "centre": "Si3", "centre's_charge": 1.87, "centre's_neighbours": [{"atoms": "Si3–O8", "group": "OH(Si), which leaves", "length_ang": 1.818, "bond_order": 0.46, "charge": -0.89, "hydrogen_bonds_accepted": 0}, {"atoms": "Si3–O2", "group": "O(Si)", "length_ang": 1.657, "bond_order": 0.67, "charge": -1.0, "hydrogen_bonds_accepted": 1, "angle_from_the_leaving_atom": 92}, {"atoms": "Si3–O4", "group": "O(Si)", "length_ang": 1.64, "bond_order": 0.7, "charge": -1.0, "hydrogen_bonds_accepted": 0, "angle_from_the_leaving_atom": 89}, {"atoms": "Si3–O6", "group": "O(Si)", "length_ang": 1.631, "bond_order": 0.73, "charge": -1.0, "hydrogen_bonds_accepted": 0, "angle_from_the_leaving_atom": 91}, {"atoms": "Si3–O14", "group": "O(P)", "length_ang": 1.885, "bond_order": 0.41, "charge": -0.95, "hydrogen_bonds_accepted": 0, "angle_from_the_leaving_atom": 177}], "other_changing_bonds": [{"atoms": "O8–H35", "length_ang": 1.173, "bond_order": 0.44}, {"atoms": "O15–H35", "length_ang": 1.246, "bond_order": 0.38}, {"atoms": "O16–H34", "length_ang": 1.615, "bond_order": 0.15}]}, {"point": "intermediate 1", "what": "an adduct", "molecules": "Si₅H₁₆PO₈⁺ + 4 H₂O", "free_energy_at_25_C_kJ_per_mol": {"ωB97M-V": 73.2, "PBE0-D3(BJ)": 73.9, "r²SCAN-D4": 74.9, "LC-ωPBE-D3(BJ)": 68.9, "ωB97M-V in C-PCM": 79.2}, "energy_without_thermal_terms_by_ωB97M-V_kJ_per_mol": -20.1, "centre": "Si3", "centre's_charge": 1.87, "centre's_neighbours": [{"atoms": "Si3–O8", "group": "OH(Si), which leaves", "length_ang": 1.894, "bond_order": 0.39, "charge": -0.84, "hydrogen_bonds_accepted": 0}, {"atoms": "Si3–O2", "group": "O(Si)", "length_ang": 1.632, "bond_order": 0.72, "charge": -1.01, "hydrogen_bonds_accepted": 0, "angle_from_the_leaving_atom": 88}, {"atoms": "Si3–O4", "group": "O(Si)", "length_ang": 1.638, "bond_order": 0.7, "charge": -1.0, "hydrogen_bonds_accepted": 0, "angle_from_the_leaving_atom": 87}, {"atoms": "Si3–O6", "group": "O(Si)", "length_ang": 1.646, "bond_order": 0.7, "charge": -1.01, "hydrogen_bonds_accepted": 1, "angle_from_the_leaving_atom": 91}, {"atoms": "Si3–O14", "group": "O(P)", "length_ang": 1.825, "bond_order": 0.46, "charge": -0.95, "hydrogen_bonds_accepted": 0, "angle_from_the_leaving_atom": 178}]}, {"point": "saddle 2", "what": "Between the two ends of its descents, Si3–O8 breaks.", "unstable_mode_per_cm": "87i", "that_mode_mostly_changes": ["Si3–O8"], "free_energy_at_25_C_kJ_per_mol": {"ωB97M-V": 86.8, "PBE0-D3(BJ)": 87.0, "r²SCAN-D4": 91.3, "LC-ωPBE-D3(BJ)": 84.3, "ωB97M-V in C-PCM": 102.9}, "energy_without_thermal_terms_by_ωB97M-V_kJ_per_mol": -18.0, "centre": "Si3", "centre's_charge": 1.89, "centre's_neighbours": [{"atoms": "Si3–O8", "group": "OH(Si), which leaves", "length_ang": 2.206, "bond_order": 0.22, "charge": -0.85, "hydrogen_bonds_accepted": 0}, {"atoms": "Si3–O2", "group": "O(Si)", "length_ang": 1.621, "bond_order": 0.73, "charge": -1.0, "hydrogen_bonds_accepted": 0, "angle_from_the_leaving_atom": 81}, {"atoms": "Si3–O4", "group": "O(Si)", "length_ang": 1.612, "bond_order": 0.75, "charge": -1.0, "hydrogen_bonds_accepted": 0, "angle_from_the_leaving_atom": 84}, {"atoms": "Si3–O6", "group": "O(Si)", "length_ang": 1.646, "bond_order": 0.7, "charge": -0.99, "hydrogen_bonds_accepted": 1, "angle_from_the_leaving_atom": 83}, {"atoms": "Si3–O14", "group": "O(P)", "length_ang": 1.723, "bond_order": 0.56, "charge": -0.96, "hydrogen_bonds_accepted": 0, "angle_from_the_leaving_atom": 178}]}, {"point": "the products' complex", "molecules": "Si₄H₁₁PO₇ + SiH₄O + H₃O⁺ + 3 H₂O", "free_energy_at_25_C_kJ_per_mol": {"ωB97M-V": 47.4, "PBE0-D3(BJ)": 34.2, "r²SCAN-D4": 40.7, "LC-ωPBE-D3(BJ)": 42.0, "ωB97M-V in C-PCM": 64.8}, "energy_without_thermal_terms_by_ωB97M-V_kJ_per_mol": -48.7, "centre": "Si3", "centre's_charge": 1.95, "centre's_neighbours": [{"atoms": "Si3–O8", "group": "OH(Si), which leaves", "length_ang": 4.324, "bond_order": 0, "charge": -0.9, "hydrogen_bonds_accepted": 1}, {"atoms": "Si3–O2", "group": "O(Si)", "length_ang": 1.605, "bond_order": 0.76, "charge": -1.0, "hydrogen_bonds_accepted": 0}, {"atoms": "Si3–O4", "group": "O(Si)", "length_ang": 1.609, "bond_order": 0.76, "charge": -1.01, "hydrogen_bonds_accepted": 0}, {"atoms": "Si3–O6", "group": "O(Si)", "length_ang": 1.623, "bond_order": 0.73, "charge": -1.0, "hydrogen_bonds_accepted": 1}, {"atoms": "Si3–O14", "group": "O(P)", "length_ang": 1.639, "bond_order": 0.67, "charge": -0.96, "hydrogen_bonds_accepted": 0}]}], "barrier": {"at_25_C_kJ_per_mol": {"ωB97M-V": 86.8, "PBE0-D3(BJ)": 87.0, "r²SCAN-D4": 91.3, "LC-ωPBE-D3(BJ)": 84.3, "ωB97M-V in C-PCM": 102.9}, "range_over_the_methods_kJ_per_mol": 18.6, "that_range_as_percent_of_ωB97M-V's_barrier": 21, "by_ωB97M-V_it_runs": "from the separate reactants to saddle 2", "its_parts_by_ωB97M-V_kJ_per_mol": {"energy_in_a_vacuum": -7.7, "the_continuum": -10.3, "zero_point_energy": 24.9, "thermal_enthalpy": -9.6, "minus_T_times_entropy": 89.5}, "the_same_rise_by_the_structures'_B3LYP-D4_kJ_per_mol": 79.0}, "rates": [{"celsius": 25, "barrier_by_ωB97M-V_kJ_per_mol": 86.8, "log10_of_the_rate_per_second_with_1_mol_per_L_of_etchant_with_its_parts_together": {"ωB97M-V": -2.4, "PBE0-D3(BJ)": -2.4, "r²SCAN-D4": -3.2, "LC-ωPBE-D3(BJ)": -2.0, "ωB97M-V in C-PCM": -5.2}}, {"celsius": 80, "barrier_by_ωB97M-V_kJ_per_mol": 101.6, "log10_of_the_rate_per_second_with_1_mol_per_L_of_etchant_with_its_parts_together": {"ωB97M-V": -2.2, "PBE0-D3(BJ)": -2.2, "r²SCAN-D4": -2.8, "LC-ωPBE-D3(BJ)": -1.8, "ωB97M-V in C-PCM": -4.5}}, {"celsius": 160, "barrier_by_ωB97M-V_kJ_per_mol": 122.7, "log10_of_the_rate_per_second_with_1_mol_per_L_of_etchant_with_its_parts_together": {"ωB97M-V": -1.8, "PBE0-D3(BJ)": -1.9, "r²SCAN-D4": -2.4, "LC-ωPBE-D3(BJ)": -1.5, "ωB97M-V in C-PCM": -3.8}}], "another_path": {"mechanism": "associative: the centre takes a new group, and the bond breaks afterwards", "points": ["the reactants' complex", {"point": "saddle 3", "what": "Between the two ends of its descents, Si3–O14 forms and H36 moves from O16 to O15.", "unstable_mode_per_cm": "83i", "that_mode_mostly_changes": ["Si3–O14"], "free_energy_at_25_C_kJ_per_mol": {"ωB97M-V": 87.0, "PBE0-D3(BJ)": 87.0, "r²SCAN-D4": 87.2, "LC-ωPBE-D3(BJ)": 84.3, "ωB97M-V in C-PCM": 104.5}, "energy_without_thermal_terms_by_ωB97M-V_kJ_per_mol": -16.9, "centre": "Si3", "centre's_charge": 1.87, "centre's_neighbours": [{"atoms": "Si3–O8", "group": "O(Si), which leaves", "length_ang": 1.729, "bond_order": 0.56, "charge": -0.98, "hydrogen_bonds_accepted": 1}, {"atoms": "Si3–O2", "group": "O(Si)", "length_ang": 1.651, "bond_order": 0.69, "charge": -0.99, "hydrogen_bonds_accepted": 1, "angle_from_the_leaving_atom": 96}, {"atoms": "Si3–O4", "group": "O(Si)", "length_ang": 1.632, "bond_order": 0.72, "charge": -1.0, "hydrogen_bonds_accepted": 0, "angle_from_the_leaving_atom": 95}, {"atoms": "Si3–O6", "group": "O(Si)", "length_ang": 1.626, "bond_order": 0.72, "charge": -1.0, "hydrogen_bonds_accepted": 0, "angle_from_the_leaving_atom": 97}, {"atoms": "Si3–O14", "group": "O(P)", "length_ang": 2.115, "bond_order": 0.28, "charge": -0.97, "hydrogen_bonds_accepted": 0, "angle_from_the_leaving_atom": 178}], "other_changing_bonds": [{"atoms": "O15–H36", "length_ang": 1.084, "bond_order": 0.55}, {"atoms": "O16–H36", "length_ang": 1.385, "bond_order": 0.28}]}, {"point": "intermediate 2", "what": "an adduct", "molecules": "Si₅H₁₅PO₈ + H₃O⁺ + 3 H₂O", "free_energy_at_25_C_kJ_per_mol": {"ωB97M-V": 84.6, "PBE0-D3(BJ)": 83.0, "r²SCAN-D4": 83.4, "LC-ωPBE-D3(BJ)": 80.0, "ωB97M-V in C-PCM": 101.0}, "energy_without_thermal_terms_by_ωB97M-V_kJ_per_mol": -18.9, "centre": "Si3", "centre's_charge": 1.86, "centre's_neighbours": [{"atoms": "Si3–O8", "group": "O(Si), which leaves", "length_ang": 1.763, "bond_order": 0.53, "charge": -0.97, "hydrogen_bonds_accepted": 1}, {"atoms": "Si3–O2", "group": "O(Si)", "length_ang": 1.662, "bond_order": 0.67, "charge": -0.99, "hydrogen_bonds_accepted": 1, "angle_from_the_leaving_atom": 93}, {"atoms": "Si3–O4", "group": "O(Si)", "length_ang": 1.644, "bond_order": 0.7, "charge": -1.0, "hydrogen_bonds_accepted": 0, "angle_from_the_leaving_atom": 92}, {"atoms": "Si3–O6", "group": "O(Si)", "length_ang": 1.638, "bond_order": 0.71, "charge": -1.0, "hydrogen_bonds_accepted": 0, "angle_from_the_leaving_atom": 94}, {"atoms": "Si3–O14", "group": "O(P)", "length_ang": 1.937, "bond_order": 0.38, "charge": -0.95, "hydrogen_bonds_accepted": 0, "angle_from_the_leaving_atom": 178}]}, {"point": "saddle 4", "what": "Between the two ends of its descents, H35 moves from O15 to O8.", "unstable_mode_per_cm": "505i", "that_mode_mostly_changes": ["O15–H35", "O8–H35"], "free_energy_at_25_C_kJ_per_mol": {"ωB97M-V": 75.4, "PBE0-D3(BJ)": 74.5, "r²SCAN-D4": 73.6, "LC-ωPBE-D3(BJ)": 70.1, "ωB97M-V in C-PCM": 84.6}, "energy_without_thermal_terms_by_ωB97M-V_kJ_per_mol": -17.9, "note": "By ωB97M-V, with the thermal terms, it lies under a neighbouring minimum, and so is no barrier from that side.", "centre": "Si3", "centre's_charge": 1.87, "centre's_neighbours": [{"atoms": "Si3–O8", "group": "OH(Si), which leaves", "length_ang": 1.828, "bond_order": 0.45, "charge": -0.9, "hydrogen_bonds_accepted": 0}, {"atoms": "Si3–O2", "group": "O(Si)", "length_ang": 1.637, "bond_order": 0.71, "charge": -1.01, "hydrogen_bonds_accepted": 0, "angle_from_the_leaving_atom": 90}, {"atoms": "Si3–O4", "group": "O(Si)", "length_ang": 1.641, "bond_order": 0.7, "charge": -1.0, "hydrogen_bonds_accepted": 0, "angle_from_the_leaving_atom": 89}, {"atoms": "Si3–O6", "group": "O(Si)", "length_ang": 1.656, "bond_order": 0.69, "charge": -1.0, "hydrogen_bonds_accepted": 1, "angle_from_the_leaving_atom": 92}, {"atoms": "Si3–O14", "group": "O(P)", "length_ang": 1.869, "bond_order": 0.43, "charge": -0.95, "hydrogen_bonds_accepted": 0, "angle_from_the_leaving_atom": 179}], "other_changing_bonds": [{"atoms": "O8–H35", "length_ang": 1.201, "bond_order": 0.41}, {"atoms": "O15–H35", "length_ang": 1.215, "bond_order": 0.41}]}, "intermediate 1", "saddle 2", "the products' complex"], "barrier_at_25_C_kJ_per_mol": {"ωB97M-V": 87.0, "PBE0-D3(BJ)": 87.0, "r²SCAN-D4": 91.3, "LC-ωPBE-D3(BJ)": 84.3, "ωB97M-V in C-PCM": 104.5}}, "net_reaction": {"about": "That bond's reaction with the neutral reagent, between separate molecules in the continuum with no explicit water, each at 1 mol/L but for water, which is pure. Against eight measured equilibria, ωB97M-V's net reactions are 28 kJ/mol (109%) too favourable for the four in which HF replaces a borate's OH, and 6 (47%) off on average for the rest.", "smiles": "O=P(O)(O)O + [SiH3]O[Si](O[SiH3])(O[SiH3])O[SiH3] >> O=P(O)(O)O[Si](O[SiH3])(O[SiH3])O[SiH3] + O[SiH3]", "free_energy_at_25_C_kJ_per_mol": {"ωB97M-V": 14.3, "PBE0-D3(BJ)": 15.1, "r²SCAN-D4": 16.3, "LC-ωPBE-D3(BJ)": 13.0, "CCSD(T)": 16.2, "ωB97M-V in C-PCM": 19.3}, "energy_without_thermal_terms_by_ωB97M-V_kJ_per_mol": -0.6}, "other_saddles_or_held_points": {"about": "These are the structures' own B3LYP-D4 energies, with no thermal terms, above the reactants' complex. None is on the paths above.", "list": [{"between": ["intermediate 2", "an adduct"], "is_a_saddle": true, "energy_kJ_per_mol": 50.0, "changing_bonds_ang": ["O–H 1.21", "O–H 1.21"]}]}, "starts_in_the_search": 10007, "series": ["Si–OSiH₃, with OH or OSiH₃ on the centre, in which what changes is the number of OSiH₃ groups on the centre", "Si–OSiH₃, with F or OSiH₃ on the centre, in which what changes is the number of OSiH₃ groups on the centre", "Si–OSiH₃, with OSiH₃ or CH₃ on the centre, in which what changes is the number of CH₃ groups on the centre", "Si–OSiH₃, with OSiH₃ or H on the centre, in which what changes is the number of H groups on the centre", "Si(OSiH₃)₃–OSiH₃ with each etchant"], "structures_ang": {"the separate cluster": ["Si -1.192 -1.717 2.276", "O -0.596 -0.362 1.550", "Si -0.119 0.371 0.189", "O 1.457 0.733 0.298", "Si 2.892 0.341 1.013", "O -0.957 1.737 -0.004", "Si -1.911 2.668 -0.976", "O -0.377 -0.610 -1.075", "Si 0.247 -1.410 -2.373", "H -0.313 -2.060 3.416", "H -2.563 -1.438 2.763", "H -1.220 -2.835 1.303", "H 3.979 0.722 0.084", "H 2.938 -1.116 1.281", "H 3.029 1.087 2.286", "H -2.137 1.975 -2.267", "H -3.203 2.896 -0.291", "H -1.230 3.962 -1.209", "H -0.202 -0.740 -3.615", "H 1.728 -1.398 -2.302", "H -0.251 -2.804 -2.345"], "the reactants' complex": ["Si -3.211 -2.169 2.931", "O -2.093 -1.846 1.755", "Si -1.138 -0.864 0.915", "O -1.177 0.657 1.470", "Si -2.046 2.078 1.391", "O -1.576 -0.877 -0.653", "Si -2.434 -1.919 -1.646", "O 0.404 -1.389 1.044", "Si 1.197 -2.463 2.062", "O 3.065 1.396 1.166", "P 2.569 1.282 -0.304", "O 1.239 2.107 -0.351", "O 3.634 1.732 -1.246", "O 2.204 -0.215 -0.648", "O 3.448 1.296 -3.714", "O 1.305 0.990 2.989", "O 1.226 0.200 -4.005", "O -0.448 1.262 -2.131", "H -3.486 -0.929 3.693", "H -2.655 -3.210 3.821", "H -4.446 -2.656 2.277", "H -2.363 2.378 -0.022", "H -3.292 1.917 2.173", "H -1.192 3.130 1.979", "H -2.344 -1.355 -3.008", "H -1.817 -3.262 -1.584", "H -3.839 -1.974 -1.186", "H 0.685 -2.289 3.438", "H 0.944 -3.840 1.587", "H 2.633 -2.130 1.975", "H 2.363 1.248 1.902", "H 0.573 1.837 -1.067", "H 1.240 1.729 3.615", "H 3.472 2.146 -4.189", "H 2.494 0.855 -3.869", "H 3.540 1.498 -2.693", "H 1.522 -0.639 -0.069", "H 0.431 0.941 2.556", "H 0.853 0.318 -4.893", "H 0.568 0.592 -3.377", "H -1.125 1.894 -2.419", "H -0.928 0.544 -1.667"], "saddle 1": ["Si 2.025 2.334 -0.287", "O 1.166 0.914 -0.327", "Si -0.435 0.508 -0.187", "O -1.439 1.459 0.694", "Si -2.004 1.554 2.246", "O -0.922 -0.866 -0.917", "Si -1.265 -2.438 -0.550", "O -0.870 1.480 -1.660", "Si -1.898 2.810 -1.710", "O 2.060 -1.883 1.654", "P 1.081 -0.867 2.289", "O 1.987 0.357 2.681", "O 0.537 -1.481 3.592", "O -0.058 -0.475 1.376", "O 0.128 0.630 -3.693", "O 1.180 -1.736 -3.248", "O -1.771 -2.497 3.557", "O 2.600 -1.407 -0.821", "H 3.453 1.963 -0.195", "H 1.779 3.114 -1.522", "H 1.611 3.128 0.892", "H -0.883 1.753 3.195", "H -2.752 0.326 2.602", "H -2.909 2.725 2.289", "H -0.047 -3.170 -0.138", "H -2.276 -2.502 0.532", "H -1.817 -3.052 -1.779", "H -3.271 2.434 -1.316", "H -1.881 3.233 -3.129", "H -1.374 3.896 -0.856", "H 2.322 -1.750 0.672", "H 1.527 1.113 3.090", "H -0.410 -1.920 3.562", "H 0.537 -0.282 -3.531", "H -0.403 1.072 -2.656", "H -0.554 0.507 -4.374", "H 1.724 -1.731 -2.430", "H 1.783 -2.014 -3.955", "H -2.308 -2.012 2.907", "H -1.756 -3.414 3.236", "H 3.553 -1.324 -0.989", "H 2.252 -0.488 -0.797"], "intermediate 1": ["Si 2.006 2.150 0.282", "O 0.697 1.426 -0.413", "Si -0.533 0.424 -0.029", "O -1.881 0.978 0.718", "Si -2.516 1.063 2.242", "O -0.497 -1.149 -0.515", "Si -0.836 -2.050 -1.866", "O -1.360 0.935 -1.655", "Si -2.965 1.459 -1.815", "O -0.089 -2.474 2.026", "P 0.909 -1.256 2.131", "O 2.249 -1.576 1.459", "O 1.238 -1.097 3.623", "O 0.236 -0.010 1.568", "O 0.281 1.407 -3.479", "O 2.571 0.040 -2.818", "O 2.530 -1.986 -0.963", "O -0.598 -0.571 5.278", "H 1.604 2.866 1.516", "H 3.053 1.154 0.603", "H 2.534 3.117 -0.707", "H -2.623 -0.290 2.834", "H -3.864 1.656 2.100", "H -1.676 1.924 3.106", "H -0.012 -1.614 -3.012", "H -0.526 -3.453 -1.514", "H -2.272 -1.929 -2.209", "H -3.864 0.418 -1.286", "H -3.148 1.614 -3.275", "H -3.163 2.757 -1.140", "H -0.567 -2.495 1.174", "H 2.340 -1.717 0.404", "H 0.464 -0.871 4.280", "H 1.117 0.923 -3.260", "H -0.686 1.140 -2.444", "H -0.017 1.044 -4.328", "H 2.852 -0.430 -3.621", "H 3.289 0.673 -2.647", "H 3.372 -2.447 -1.103", "H 2.547 -1.205 -1.572", "H -0.746 0.386 5.346", "H -1.448 -0.936 4.982"], "saddle 2": ["Si -3.455 0.955 -0.315", "O -1.861 0.702 -0.684", "Si -0.578 -0.122 -0.136", "O 0.775 0.632 0.310", "Si 1.750 1.954 0.361", "O -0.405 -1.682 -0.631", "Si -0.828 -2.499 -2.030", "O 0.136 0.308 -2.179", "Si -0.545 1.440 -3.203", "O -0.119 0.841 3.340", "P -0.630 -0.555 2.875", "O 0.451 -1.567 3.075", "O -1.955 -0.900 3.673", "O -1.187 -0.473 1.436", "O 1.377 -2.798 1.086", "O 3.447 -1.622 0.107", "O -1.485 2.946 2.785", "O 2.607 -0.490 -2.354", "H -4.143 -0.346 -0.157", "H -3.570 1.739 0.936", "H -4.037 1.714 -1.443", "H 2.994 1.559 1.059", "H 1.070 3.043 1.101", "H 2.063 2.413 -1.012", "H 0.325 -2.568 -2.950", "H -1.979 -1.828 -2.668", "H -1.203 -3.863 -1.597", "H 0.372 1.584 -4.359", "H -1.864 0.955 -3.658", "H -0.685 2.742 -2.515", "H -0.696 1.656 3.118", "H 2.239 -2.350 0.760", "H 1.104 0.038 -2.292", "H 0.689 -2.562 0.407", "H -1.101 3.361 1.995", "H 1.058 -2.324 1.957", "H 3.778 -0.914 0.685", "H 4.204 -2.218 -0.022", "H -2.405 2.750 2.541", "H -1.839 -1.007 4.634", "H 2.906 -0.876 -1.500", "H 3.229 0.231 -2.536"], "the products' complex": ["Si 1.226 -2.354 -2.509", "O 0.554 -1.199 -1.532", "Si -0.774 -0.611 -0.850", "O -2.072 -1.487 -1.220", "Si -3.401 -2.240 -0.576", "O -0.986 0.938 -1.283", "Si -0.833 1.891 -2.647", "O 3.320 0.375 0.132", "Si 3.241 1.070 -1.371", "O -0.591 -0.429 3.240", "P 0.344 -0.534 2.003", "O 1.270 0.632 1.820", "O 1.085 -1.877 2.183", "O -0.641 -0.658 0.784", "O -1.939 2.505 0.928", "O 3.302 -2.184 1.025", "O 0.353 3.012 1.647", "O -2.891 0.660 2.732", "H 2.481 -2.813 -1.877", "H 1.503 -1.755 -3.833", "H 0.276 -3.482 -2.646", "H -4.391 -2.396 -1.662", "H -3.956 -1.402 0.515", "H -3.002 -3.562 -0.045", "H -0.357 3.217 -2.203", "H 0.127 1.259 -3.576", "H -2.165 2.006 -3.280", "H 1.982 1.838 -1.500", "H 4.397 1.981 -1.551", "H 3.305 0.014 -2.408", "H -1.498 0.002 3.086", "H 2.570 0.540 0.763", "H 1.998 -2.013 1.687", "H -1.777 1.964 0.129", "H -2.342 1.883 1.584", "H 0.368 3.456 2.513", "H 3.253 -2.849 0.319", "H 3.442 -1.317 0.567", "H 0.772 2.085 1.760", "H -0.688 2.828 1.359", "H -3.476 0.015 2.298", "H -3.390 0.992 3.497"], "saddle 3": ["Si 1.245 2.254 -1.704", "O 0.862 0.939 -0.760", "Si -0.560 0.409 -0.110", "O -1.379 1.358 0.936", "Si -1.351 1.802 2.528", "O -0.774 -1.202 -0.150", "Si -1.877 -2.415 -0.254", "O -1.548 0.802 -1.473", "Si -2.932 1.719 -1.539", "O 1.862 -2.248 1.442", "P 1.029 -1.251 2.297", "O 1.803 -0.930 3.608", "O -0.189 -2.154 2.739", "O 0.656 0.006 1.573", "O -0.842 -0.502 -3.588", "O 0.862 -2.204 -3.050", "O 2.731 1.438 3.895", "O 2.382 -1.362 -0.934", "H 0.447 3.423 -1.270", "H 2.688 2.511 -1.510", "H 0.974 1.958 -3.129", "H -0.103 2.525 2.865", "H -1.519 0.627 3.415", "H -2.504 2.715 2.709", "H -2.592 -2.344 -1.551", "H -1.147 -3.699 -0.160", "H -2.860 -2.305 0.849", "H -3.979 1.162 -0.652", "H -3.392 1.655 -2.946", "H -2.656 3.128 -1.175", "H 2.109 -1.936 0.503", "H 2.189 0.019 3.695", "H -0.799 -1.737 3.373", "H -0.429 0.132 -4.202", "H -1.132 0.022 -2.759", "H -0.099 -1.245 -3.322", "H 0.464 -3.064 -2.842", "H 1.426 -1.962 -2.271", "H 2.067 2.078 3.590", "H 3.510 1.601 3.338", "H 2.026 -0.446 -0.877", "H 3.330 -1.275 -1.127"], "intermediate 2": ["Si 1.244 2.240 -1.686", "O 0.918 0.925 -0.726", "Si -0.486 0.372 -0.029", "O -1.372 1.350 0.953", "Si -1.408 1.803 2.539", "O -0.771 -1.236 -0.148", "Si -1.933 -2.384 -0.302", "O -1.470 0.791 -1.430", "Si -2.862 1.695 -1.468", "O 1.829 -2.263 1.411", "P 1.005 -1.270 2.270", "O 1.787 -0.884 3.550", "O -0.197 -2.168 2.745", "O 0.602 -0.023 1.525", "O -0.828 -0.499 -3.528", "O 0.891 -2.221 -3.020", "O 2.720 1.472 3.745", "O 2.438 -1.360 -0.916", "H 0.434 3.398 -1.242", "H 2.686 2.533 -1.528", "H 0.952 1.936 -3.106", "H -0.176 2.538 2.912", "H -1.577 0.627 3.425", "H -2.577 2.700 2.688", "H -2.658 -2.222 -1.586", "H -1.268 -3.707 -0.274", "H -2.902 -2.282 0.815", "H -3.908 1.113 -0.595", "H -3.329 1.651 -2.875", "H -2.612 3.104 -1.087", "H 2.121 -1.938 0.484", "H 2.178 0.072 3.599", "H -0.793 -1.752 3.394", "H -0.425 0.129 -4.155", "H -1.094 0.035 -2.680", "H -0.093 -1.236 -3.283", "H 0.492 -3.076 -2.793", "H 1.467 -1.975 -2.254", "H 2.037 2.109 3.476", "H 3.462 1.628 3.137", "H 2.090 -0.438 -0.870", "H 3.391 -1.286 -1.089"], "saddle 4": ["Si 2.022 2.098 0.297", "O 0.722 1.395 -0.431", "Si -0.552 0.432 -0.072", "O -1.865 1.012 0.723", "Si -2.454 1.114 2.261", "O -0.528 -1.171 -0.486", "Si -0.842 -2.056 -1.854", "O -1.332 0.899 -1.658", "Si -2.936 1.362 -1.855", "O -0.139 -2.457 2.008", "P 0.879 -1.256 2.131", "O 2.224 -1.607 1.475", "O 1.207 -1.120 3.628", "O 0.240 0.001 1.565", "O 0.262 1.423 -3.397", "O 2.519 0.114 -2.856", "O 2.520 -1.933 -0.981", "O -0.623 -0.598 5.295", "H 1.602 2.836 1.512", "H 3.046 1.092 0.656", "H 2.597 3.047 -0.684", "H -2.577 -0.233 2.865", "H -3.795 1.734 2.157", "H -1.579 1.962 3.104", "H -0.006 -1.604 -2.986", "H -0.526 -3.461 -1.515", "H -2.274 -1.947 -2.218", "H -3.834 0.331 -1.297", "H -3.120 1.455 -3.322", "H -3.193 2.682 -1.242", "H -0.611 -2.433 1.151", "H 2.316 -1.702 0.428", "H 0.437 -0.894 4.286", "H 1.119 0.935 -3.208", "H -0.551 1.156 -2.533", "H -0.061 1.095 -4.253", "H 2.789 -0.365 -3.657", "H 3.239 0.749 -2.698", "H 3.370 -2.373 -1.134", "H 2.515 -1.148 -1.581", "H -0.744 0.361 5.397", "H -1.483 -0.925 4.982"]}, "run_times": ["search by a learned potential (OrbMol-v2) plus a model of solvation (42 atoms): 1,221 s on 32 vCPUs (AMD EPYC).", "convergence of saddles, with the descents to their ends, by B3LYP-D4 in C-PCM water, in PySCF, 6 runs (42 atoms): 1,959 to 3,382 s each on 32 vCPUs (AMD EPYC, Intel Xeon).", "relaxation of the lowest candidates by B3LYP-D4 in C-PCM water, in PySCF, 8 runs (42 atoms): 124 to 1,996 s each on 32 vCPUs (AMD EPYC, Intel Xeon).", "vibrations by B3LYP-D4 in C-PCM water, in PySCF, 20 runs (42 atoms): 1,558 to 3,206 s each on 32 vCPUs (AMD EPYC, Intel Xeon).", "def2-TZVPD single points in PySCF, in four functionals in SMD water, and in ωB97M-V also in C-PCM and a vacuum, 11 runs (42 atoms): 787 to 2,433 s each on 16 vCPUs (AMD EPYC, Intel Xeon).", "search by a learned potential (OrbMol-v2) plus a model of solvation, 4 runs (21 to 23 atoms): 227 to 1,065 s each on 16 vCPUs (AMD EPYC, Intel Xeon).", "relaxation of the lowest candidates by B3LYP-D4 in C-PCM water, in PySCF, 4 runs (21 to 23 atoms): 169 to 603 s each on 8 vCPUs (AMD EPYC).", "vibrations by B3LYP-D4 in C-PCM water, in PySCF, 4 runs (21 to 23 atoms): 319 to 815 s each on 16 vCPUs (AMD EPYC, Intel Xeon).", "def2-TZVPD single points in PySCF, in four functionals in SMD water, and in ωB97M-V also in C-PCM and a vacuum, 6 runs (6 to 23 atoms): 39 to 795 s each on 4 vCPUs (AMD EPYC, Intel Xeon).", "search by a learned potential (OrbMol-v2) plus a model of solvation, 2 runs (6 to 8 atoms): 18 to 161 s each on 4 vCPUs (AMD EPYC).", "relaxation of the lowest candidates by B3LYP-D4 in C-PCM water, in PySCF, 2 runs (6 to 8 atoms): 17 to 66 s each on 4 vCPUs (AMD EPYC).", "vibrations by B3LYP-D4 in C-PCM water, in PySCF, 2 runs (6 to 8 atoms): 21 to 79 s each on 4 vCPUs (AMD EPYC)."]}